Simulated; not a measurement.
{"formula": "SrGaMoO5", "space_group": "C2/c", "property": "effective masses", "method": {"name": "r²SCAN+U without spin–orbit coupling or phonons, as the bare bands' conductivity masses, averaged over each edge's carriers at 300 K", "program": "The DFT code and BoltzTraP2 26.3.1", "known_error": "We have no test on magnets, whose masses depend strongly on the functional and the U."}, "notes": ["A carrier's mass is the harmonic mean over directions.", "The distance to the next band is the least at one k-point, among the states within 0.1 eV of the edge.", "The moments are held in their order, which a real crystal may have lost at 300 K. Another order, even of nearly the same energy, can halve or double a heavy mass.", "These masses can depend strongly on the U, and with the same U two codes differed by a quarter in one of our tests. Real carriers in such a crystal may hop as small polarons, which are left out.", "The remaining notes are on the crystal's structure and ground state.", "The gap in r²SCAN+U may be too narrow, but a U on Mo or W can also open a gap in a crystal that is really a metal.", "r²SCAN+U can choose the wrong magnetic order, or give one to a crystal that really has none.", "A U can give moments to a compound with one d electron that really has none, as it does the metal SrVO₃, and VO₂, whose ions really pair."], "caution": "Some of these results are doubtful; see the notes after them.", "structure": {"cell": {"a": 6.893, "b": 9.213, "c": 7.486, "beta": 114.72}, "sites": [["Sr", "4e", 0, 0.326, 0.25], ["Ga", "4e", 0, 0.6903, 0.25], ["Mo", "4a", 0, 0, 0], ["O", "4e", 0, 0.0563, 0.25], ["O", "8f", 0.0946, 0.2046, 0.5946], ["O", "8f", 0.2049, 0.4405, 0.9069]], "relaxed_in": "r²SCAN+U (U = 2.7 eV on Mo)", "starting_structure": "a calculated one from the Alexandria database"}, "values": {"electron_mass_mₑ": 2.4, "electron_masses_by_direction_mₑ": {"along c": 1.3, "normal to the bc plane": 2.5, "along b": 17}, "electron_density_of_states_mass_mₑ": 3.3, "effective_density_of_conduction_states_at_300_K_per_cm3": 1.5e+20, "distance_to_the_next_conduction_band_of_its_spin_eV": 0.04, "hole_mass_mₑ": 2.7, "hole_masses_by_direction_mₑ": {"along c": 0.97, "along b": 31, "normal to the bc plane": 35}, "hole_density_of_states_mass_mₑ": 8.7, "effective_density_of_valence_states_at_300_K_per_cm3": 6.5e+20, "distance_to_the_next_valence_band_of_its_spin_eV": 0.0}, "ground_state": {"method": "r²SCAN+U", "program": "dft", "energy_above_hull_meV_per_atom": 66, "magnetic_order": "antiferromagnetic"}, "notes_on_the_results": {"notes": ["The magnetic cell is twice as large as the crystal's primitive cell. That folds the bands, so the next band can be the same one, brought from another wavevector.", "A check of the slopes at some points suggests that the interpolation makes the holes about 8% too heavy."]}, "run_times": {"this_property": ["r²SCAN+U single point with band energies, 7 runs (32 atoms, 90 k-points, spin-polarised): from 26 s (bands at 1 k-point) to 3.0 min (bands at 320 k-points) on 16 vCPUs (AMD EPYC), summing to 13 min.", "BoltzTraP2, band interpolation and Boltzmann transport (32 atoms, 12 bands, 811 irreducible k-points): 38 s on 4 vCPUs (AMD EPYC).", "Together these used 3.5 vCPU-hours."]}}